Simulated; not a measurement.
{"formula": "K5PPo", "space_group": "P4/mmm", "property": "electric field gradients and quadrupole couplings", "method": {"name": "r²SCAN+rVV10", "program": "dft", "known_error": "In our tests on 74 crystals, 83 quadrupole couplings of various elements lay typically 10% from the measured ones, and within 25% four times in five, though small ones can be far off."}, "notes": ["The gradients are for atoms at rest. Vzz is the tensor's principal value of largest size. A coupling is the size of eQVzz/h, for the isotope's tabulated quadrupole moment Q (Stone, IAEA, INDC(NDS)-0833, 2021). A site's number counts its element's sites in the structure's order.", "Spin–orbit coupling is left out, which can move the gradients at and beside Po. In our tests it moved some heavy elements' by next to nothing, and Bi's in Bi₂Se₃ by over half.", "We haven't compared a gradient at Po with measurement, so the known error doesn't cover it.", "The remaining notes are on the crystal's structure and ground state.", "Nearly all the compounds of Po from which the hull is built are copies of like elements' compounds, so a missing competing phase is likelier than usual.", "Without spin–orbit coupling, the gap in r²SCAN+rVV10 of a compound of Pb, Bi or Po can be far wider than the real one, as it is in PbTe and Bi₂Te₃."], "values": {"sites": {"K1": {"Vzz_1e21_V_per_m2": 0.89, "asymmetry": 0.0, "Vzz_axis": "along c", "isotope": "39K", "quadrupole_coupling_size_MHz": 1.3, "highest_NQR_line_MHz": 0.651}, "K2": {"Vzz_1e21_V_per_m2": -2.63, "asymmetry": 0.34, "Vzz_axis": "at right angles to c", "isotope": "39K", "quadrupole_coupling_size_MHz": 3.83, "highest_NQR_line_MHz": 1.95}, "P": {"Vzz_1e21_V_per_m2": 2.69, "asymmetry": 0.0}, "Po": {"Vzz_1e21_V_per_m2": -10.3, "asymmetry": 0.0}}}, "structure": {"cell": {"a": 5.548, "c": 8.527}, "sites": [["K", "1a", 0, 0, 0], ["K", "4i", 0, 0.5, 0.3014], ["P", "1b", 0, 0, 0.5], ["Po", "1c", 0.5, 0.5, 0]], "relaxed_in": "r²SCAN+rVV10", "starting_structure": "a guess, made by putting other elements into another crystal's structure, with its cell estimated from like compounds, by learned potentials and a fit to DFT's volumes"}, "ground_state": {"method": "r²SCAN+rVV10", "program": "dft", "energy_above_hull_meV_per_atom": 0, "magnetic_order": "none"}, "run_times": {"this_property": ["r²SCAN+rVV10 single point with electric field gradients (7 atoms, 150 k-points): 16 s on 4 vCPUs (Intel Xeon)."]}}